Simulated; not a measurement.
{"formula": "HfNiAl", "space_group": "P-62m", "property": "Bader charges", "method": {"name": "r²SCAN, with Bader's analysis of the density", "program": "our DFT code", "known_error": "In our tests on over 100 crystals, our DFT code's and VASP's mean charges of an element differed by 0.01 e in the median, and by about 0.3 e at most, in perchlorates, where our DFT code's match a calculation with all the electrons."}, "notes": ["Sites are numbered by element in the order of the structure's list, and are given only where an element's atoms differ by 0.05 e or more.", "A Bader charge is not an oxidation state: in a salt it's usually smaller, and in an alloy it also counts how the atoms share the space.", "Our own script averages the atoms' charges, and gives any maximum of the density on a bond between two like atoms of a non-metal or metalloid to those atoms.", "Electrons between the atoms, as in an electride, count as an atom's unless the density has a maximum there.", "The values leave out spin–orbit coupling."], "values": {"mean_charges_e": {"Hf": 1.51, "Ni": -2.59, "Al": 1.07}, "charges_of_unlike_sites_e": {"Ni1": -3.2, "Ni2": -2.28}, "mean_basin_volumes_Å3": {"Hf": 14.2, "Ni": 22.0, "Al": 10.1}}, "structure": {"cell": {"a": 6.851, "c": 3.416}, "sites": [["Hf", "3f", 0.4078, 0, 0], ["Ni", "1a", 0, 0, 0], ["Ni", "2d", "1/3", "2/3", 0.5], ["Al", "3g", 0.7498, 0, 0.5]], "relaxed_in": "r²SCAN", "starting_structure": "a calculated one from the Materials Project"}, "ground_state": {"method": "r²SCAN", "program": "our DFT code", "energy_above_hull_meV_per_atom": 0, "magnetic_order": "none"}, "run_times": {"this_property": ["Our DFT code, r²SCAN single point with Bader charges (9 atoms, 960 k-points): 79 s on 4 vCPUs (AMD EPYC)."]}}